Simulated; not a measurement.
{"film": "RhAl", "face": "RhAl(110)", "precursor": "Rh(CH2CHCH2)3", "co_reactants": ["Al(N(CH3)2)3", "H2"], "about": "A calculated cycle of thermal atomic layer deposition (ALD), in growth on one face of the film itself, so it says nothing of nucleation on another material. Its values are calculated, and use a measurement only where they say so. The precursor and the process may never have been tried, and volatility wasn't calculated. * marks an adsorbed species, (g) a gas and (s) a solid. Formulas show which atoms are joined, and no multiple bonds.", "caveat": "In rev-vdW-DF2's tests of this slab with Cl, CO and an adatom, a finer k-mesh than the energies' moved an energy of adsorption by up to 0.04 eV (2.3%), a wider cell (where the site was the same) by 0.009 eV (0.5%), and more held layers by 0.06 eV (3.7%), where the percentages are of those energies' mean size.", "series": ["Thermal ALD on RhAl(110) with Al(N(CH3)2)3 and then H2, in which the metal's precursor changes", "Thermal ALD on RhAl(110) from Rh(CH2CHCH2)3, in which the co-reactant changes", "Thermal ALD from Rh(CH2CHCH2)3 and Al(N(CH3)2)3 and then H2, in which the film or its face changes"], "conditions": "Rh(CH2CHCH2)3 at 10 Pa for 2 s, then Al(N(CH3)2)3 at 100 Pa for 10 s, then H2 at 100 Pa for 10 s, each followed by 5 s in vacuum. Single Al(N(CH3)2)3 units are in equilibrium with larger molecules, which are taken to land as such units with no barrier.", "method": {"slab": "The slab was cut from the crystal at rev-vdW-DF2's lattice (a = 2.990 Å), and is 6.4 Å thick, with its lowest 50% of atoms held and Al and Rh outermost. In rev-vdW-DF2 it had the lowest surface energy of 8 endings of 5 low-index faces that aren't polar, each in its smallest cell, at chemical potentials midway between those of the film's equilibria with its two neighbouring solids.", "dft": "Plane-wave PAW DFT in our DFT code. Each adsorbed fragment and each step was calculated alone on a slab about 11 to 14 Å wide. Learned potentials proposed poses and paths, and rev-vdW-DF2 gave the structures and the adsorbates' harmonic vibrations. r²SCAN+rVV10, optB88-vdW and RPBE are single points on those. optB88-vdW is close kin to rev-vdW-DF2, so their agreement shows little. RPBE has no dispersion, and can leave a molecule unbound on those structures, which acts as a false barrier to its landing, so its kinetics means little for bulky precursors.", "network": "The steps were listed by rule: the loss of each ligand, the scissions of small fragments, chosen transfers of H and of ligands, and the ways to volatile products. A step outside that list may be faster. A metal complex or silane that any of our cycles doses is taken only in the pose in which it lands, even where a step makes it on the face. Some have a form that is lower by 0.2 to about 2 eV, so such a step can be far too slow. A larger ligand breaks down only by the one or two routes that a rough search with the learned potential PET-MAD found easiest, and takes H in one order. That choice matters: for one Ru precursor, adding other cycles' carbon fragments cut the growth 7 to 600 times, and the precursor's own deposition thousands of times. The co-reactant by itself runs on all this cycle's steps, which depend on the precursor's ligands, so its own deposit, and whether growth counts as self-limited, can differ greatly between cycles on one face.", "rates": "Harmonic transition-state theory, on the adsorbates' own modes less a saddle's lowest, with those under 50 cm⁻¹ raised to that, and ideal gases with their full entropy. There's no tunnelling, and equivalent paths count once. Diffusion and a molecule's landing in its adsorbed state are assumed to have no barrier. An atom joins or leaves a solid, with no barrier, as a bare adatom. On a flat face a lone one usually lies well above the solid, so the last ligand may leave more easily at a real step or island. A metal atom can also do so with one of the face's O, as at a kink, and in a further run with one halogen. Either can give etching, which may or may not be real. Where DFT's layers of a compound film's own elements, or of Al or Zn, gather into islands, atoms also pass straight between those and the solids, which can speed etching as well as growth, though a step's values are a lone adatom's. Other atoms first have to leave theirs.", "simulation": "Our own mean-field rate equations, with 15 sites a nm² and nothing fitted to measurements, ran from the clean face for up to 100 cycles. Residues can go on building up for thousands, so even a growth that isn't marked as still changing may later fall, or stop. By-products never return, one with a metal, Si or B but no C or H leaves no faster than its vapour pressure in that functional allows (where it isn't also a reactant, and the calculated solids and 100 Pa of O2 can make it up; RPBE's is often many powers of ten above the others', and can give false etching), and the face keeps its structure. In a cycle, residues stay on top and block the face, and a solid that their chemical potentials favour is only noted. The precursor was also run by itself, on the steps that all its cycles on this face share, and once more with its metal's carbides, nitrides, oxides and phosphides free to grow and one atomic layer of the film within reach. Any carbon of its own can also become graphite, with no barrier, in a third such run, and in no other. In those three its own O, and its N except on a nitride, are crowded as its other fragments are. No other solid has a surface of its own, so the model can miss the growth of an oxide that ends a real window. The cycles ended sooner only where they repeated exactly, or were very slow to integrate. Any others are marked as still changing if their deposit varied by over 5% plus 0.005 atoms a nm² in the last 30, unless they swing. A swing's mean can depend on the time steps. The metal and each calculated compound of the film's two elements can grow, with no barrier to nucleation or to mixing, though a bare metal atom reaches a compound only through its pure solid, and one atomic layer of the earlier film can react in each cycle, or in the whole of a reactant's run by itself. Many windows rest on that depth. Bare foreign adatoms that are under 1e-20 a site name no solid, unless the face also holds islands of them, or bare carbon chains.", "crowding": "A fragment's binding weakens as in DFT's layers of it, or of one with the same two or more atoms other than H, and steeply beyond the densest, which a small cell can make too sharp for a large ligand. Any other, and NH3, is raised by the layer's spreading pressure times its van der Waals footprint, and if it's volatile by at most its binding. Any attraction in DFT's layers is left out, unless single atoms gather into islands. A gas with a calculated vapour pressure counts as volatile above 1e-4 Pa, a sharp switch that can itself start or stop the growth. Only this cycle's own layers lend their curves, so another cycle on this face may crowd the same fragment differently. A molecule that may lie on top of the layer takes almost no room, so one that evaporates slowly can pile up past a layer. A metal complex's saddle is raised as its reactants are, and any other by the mean of its two sides. There are no hydrogen bonds between unlike species, so NH3 and H2O are hindered too much. In 5678 of our rev-vdW-DF2 calculations of a fragment or a saddle in a layer of another, made after this rule was chosen, the mean rise was 0.52 eV, and 0.80 eV by this rule, whose mean error was 0.50 eV (77% of the rises' mean size). 40% of those layers were of O, CO, Cl or F, and 75% on pure metals. A full layer can jam, since a step's products need their whole size in it, which can give a false lack of growth. Growth can be very sensitive to those sizes: making one residue 7% smaller cut one cycle's a hundredfold, and giving fragments that differ only in H their own sizes, in place of one, moved some onsets by over 200 K, in several functionals alike. The model also assumes that H crowds only H, that bare metal atoms crowd only each other, that a co-reactant's own O, N, halogen, Si, B, Al or Zn species crowd only each other (but for O beside a halide or oxide precursor), and that all the rest crowd each other. In DFT's layers those groups do crowd each other. The assumption stands in for a real layer's defects and for reactions on top of it, so the groups' amounts can add up to more than a real face holds. One further run has a single group. Where a layer was calculated in two cells, and its lone fragment binds more strongly in the wider one than in the narrower, that gain is left out, as is any smaller repulsion."}, "checks_against_measurements": ["This model missed our pass mark against published processes (70% of each outcome right, and temperatures within 50 K, better than guessing their median and 75% in order). So did an earlier version, whose cases guided its changes. It ran at its own doses, on flat faces, and is fitted to no case, but wasn't built blind to any. Growth counted, self-limited or not, at any temperature that the paper tried, unless one foreign solid stayed favoured. The figures are rev-vdW-DF2's. Its new cases are too few for a pass. Of 6 processes that grew the metal, it grew it in 3, but all of those are just old cases with one more dose. In 6 that grew an oxide or a nitride, it grew no metal, but nothing else either. For 7 precursors, its temperatures of decomposition were a mean 219 K from the published ones (42% of the absolute temperature; +162 K with its sign), or 120 K (23%; +40 K) if their carbon can become graphite, against 85 K for guessing their median. Many of the published ones are only upper bounds, and one is disputed. On the old cases, which are no test of the changes, it grew the metal in 19 of the 24 that did (RPBE in 4, and rev-vdW-DF2 in 2 if every adsorbate crowds every other), and wrongly in 3 of the 11 that didn't. It was off by 78 K (16%; +58 K) in 18 lowest reported temperatures of growth, against 47 K for guessing, and by 267 K (50%; +255 K) in 8 of decomposition, or 126 K (24%; +37 K) with graphite, against 86 K. Temperatures outside 50 to 650 °C count as those ends, and without graphite 9 of the 15 precursors didn't decompose below 650 °C. Most of the processes that grew the metal burn the ligands of Ru, Rh or Ir, and none confirms the model's growth from a chloride, or of a silicide or an aluminide.", "Against the tabulated enthalpies of 26 whole reactions of 12 precursors (halides, carbonyls and RuO₄), for each molecule of precursor, the mean absolute error was 1.57 eV (47% of the mean size) in rev-vdW-DF2, 1.59 (47%) in r²SCAN+rVV10, 1.94 (57%) in optB88-vdW and 1.76 (52%) in RPBE. Every one was too far uphill in every method, so the methods' spread doesn't show this error. VASP repeated three of them in all but RPBE, and was a further 0.05 to 0.36 eV uphill (2% to 13% of the error). In rev-vdW-DF2, 93 differences between them of over 0.3 eV (5.1 on average) were 15% off, and 95% had the right sign. So rev-vdW-DF2 missed our pass mark (0.5 eV and 15%). For 3 that burn two precursors' ligands, the mean absolute error was 5.53 eV (8.9% of the mean size) in rev-vdW-DF2, 4.46 (7.1%) in r²SCAN+rVV10, 5.67 (9.1%) in optB88-vdW and 4.88 (7.8%) in RPBE. So rev-vdW-DF2 missed our pass mark (the same).", "Against 15 barriers of small molecules on Ru, Rh, Ir and NiAl, derived from measurements (three are those of functionals that match molecular beams, one of them RPBE), the mean absolute error was 0.41 eV (46% of the mean size) in rev-vdW-DF2, 0.50 (55%) in r²SCAN+rVV10, 0.35 (39%) in optB88-vdW and 0.16 (18%) in RPBE. On average rev-vdW-DF2 put the 7 from the gas 0.56 eV (77%) too low, the 5 splittings on the surface 0.29 eV (31%) too low and the 3 recombinations 0.28 eV (22%) too high. In rev-vdW-DF2, 29 differences between them of over 0.2 eV (0.87 on average) were 58% off, and 86% had the right sign. So rev-vdW-DF2 missed our pass mark (0.2 eV and 25%, with differences under 50% off and 85% right in sign). RPBE met it. Trends between faces are barely tested. No measured case had a halogen, a precursor or a large ligand, or was on Mo or a silicide.", "Against 9 binding energies of H, O and small molecules on Ru, Rh and Ir, derived from measurements, the mean absolute error was 0.33 eV (29% of the mean size) in rev-vdW-DF2, 0.49 (43%) in r²SCAN+rVV10, 0.33 (29%) in optB88-vdW and 0.29 (25%) in RPBE. In rev-vdW-DF2, all of them were too strong. RPBE's error is mostly that of NH₃ and two alkanes, which it binds too weakly or not at all. In rev-vdW-DF2, 7 differences between them of over 0.2 eV (0.61 on average) were 25% off, and 100% had the right sign. So rev-vdW-DF2 missed our pass mark (0.2 eV and 25%, with differences under 50% off and 85% right in sign). Trends between faces are barely tested. No measured case had a halogen, a precursor or a large ligand, or was on Mo or a compound."], "this_network": {"fragments": 69, "steps": {"with a saddle": 106, "with no saddle on their lowest proposed path": 1, "with an estimated top": 2}, "layers": 15}, "how_steps_are_given": "Each functional's list is the reaction energy and the barrier (electronic, in eV), and log10 of the rate constant per second at 200, 300 and 400 °C. All are for the bare face, and count from reactants that lie apart, so crowding changes them. A rate is the constant times each reactant's coverage, and a landing's is for one site at its dose's pressure. The bonds and the prefactor are rev-vdW-DF2's, and the prefactor goes with the electronic barrier at 300 °C. The lists of fastest steps rank only scissions, chosen transfers and desorption, and not additions or most other reverse steps, which may be faster.", "cycle": {"simulation": "rev-vdW-DF2's at 300 °C", "outcome": "self-limited growth", "its last cycle's balance for each Rh atom, to two figures, without traces but with side reactions, which an endless supply of gas can make huge": "Rh(CH2CHCH2)3(g) + 0.58 [Al(N(CH3)2)3]2(g) + 0.091 Al(N(CH3)2)3(g) + 0.12 H2(g) → 0.0061 Rh4Al13(s) + 0.061 Rh2Al5(s) + 0.85 RhAl(s) + 2.3 CH3CHCH2(g) + 0.54 HN(CH3)2(g) + 0.087 CH3NCH2(g) + 0.98 C2H4(g) + 3.2 HCN(g) + 3.1 CH4(g)", "route": "One closed route along that cycle's net flows, for one unit of RhAl. Others run beside it, so its net reaction needn't be the balance. On balance this route takes up no H2.", "net": {"reaction": "Rh(CH2CHCH2)3(g) + 1/2 [Al(N(CH3)2)3]2(g) → RhAl(s) + 3 CH3CHCH2(g) + 3 HCN(g) + 3 CH4(g)", "electronic energy, and free energy at 200, 300 and 400 °C with each gas at 1 bar, in eV": {"rev-vdW-DF2": [1.53, -4.87, -6.07, -7.27], "r²SCAN+rVV10": [1.79, -4.6, -5.81, -7.0], "optB88-vdW": [1.57, -4.83, -6.03, -7.22], "RPBE": [-0.94, -7.33, -8.54, -9.73]}, "agreement": "The functionals agree on the sign at 300 °C, where they differ by up to 2.73 eV, or 41% of its mean size.", "by_other_methods": {"about": "Enthalpy at 298 K, partly from measurement. The gases and the solid's free atoms are in each method, in Gaussians, with rev-vdW-DF2's vibrations. The atoms condense by their elements' measured enthalpies of sublimation (CRC Handbook, 2000), and a compound forms from its elements in rev-vdW-DF2. It has no spin–orbit coupling, whose lowering of a heavy atom would put deposition further downhill. No rate or simulation uses it. Against the tabulated enthalpies of 12 reductions of gaseous halides and oxides by H₂, the mean absolute error was 0.46 eV (20% of the mean size) in ωB97M-V, 0.55 (23%) in ωB97M(2) and 0.35 (15%) in CCSD(T). So ωB97M-V missed our pass mark (0.5 eV and 15%). On the 26 reactions by which the slabs' methods were checked, the mean absolute error was 0.72 eV (21% of the mean size) in ωB97M-V, 0.85 (25%) in ωB97M(2) and 0.32 (9.4%) in CCSD(T). On the 3 that burn ligands, the mean absolute error was 1.68 eV (2.7% of the mean size) in ωB97M-V, 1.68 (2.7%) in ωB97M(2) and 0.32 (2.1%) in CCSD(T) (on the 1 that gave a value). No scored case had Rh or Ir.", "enthalpy_at_25_°C_eV": {"ωB97M-V": 0.17, "ωB97M(2)": 0.61}}}, "doses": [{"dose": "Rh(CH2CHCH2)3", "sum": "Rh(CH2CHCH2)3(g) + Al* → RhAl(s) + 3 CH2CCH* + 3 H2(g)", "steps": [{"step": "Rh(CH2CHCH2)3(g) → Rh(CH2CHCH2)3*", "rev-vdW-DF2": [-0.8, 0.0, 3.7, 3.7, 3.7], "r²SCAN+rVV10": [-1.04, 0.0, 3.7, 3.7, 3.7], "optB88-vdW": [-0.82, 0.0, 3.7, 3.7, 3.7], "RPBE": [0.41, 0.41, -5.4, -4.5, -3.8]}, {"step": "Rh(CH2CHCH2)3* → Rh(CH2CHCH2)2(CH2CHCH)* + H*", "rev-vdW-DF2": [-1.66, 0.57, 8.0, 8.9, 9.5], "r²SCAN+rVV10": [-1.82, 0.59, 7.7, 8.6, 9.3], "optB88-vdW": [-1.44, 0.61, 7.6, 8.5, 9.2], "RPBE": [-0.46, 0.71, 6.4, 7.6, 8.4], "bonds_at_the_saddle": "C–H 1.62 Å", "log10_prefactor": 13.9}, {"step": "Rh(CH2CHCH2)2(CH2CHCH)* → Rh(CH2CHCH2)2* + CH2CHCH*", "rev-vdW-DF2": [-0.23, 0.5, 9.0, 9.9, 10.5], "r²SCAN+rVV10": [-0.38, 0.36, 10.5, 11.1, 11.6], "optB88-vdW": [-0.2, 0.48, 9.3, 10.1, 10.7], "RPBE": [-0.38, 0.4, 10.2, 10.9, 11.3], "bonds_at_the_saddle": "Rh–C 2.98 Å", "log10_prefactor": 14.3}, {"step": "Rh(CH2CHCH2)2* → Rh(CH2CHCH2)(CH2CHCH)* + H*", "rev-vdW-DF2": [-0.48, 0.44, 9.4, 10.1, 10.6], "r²SCAN+rVV10": [-0.5, 0.44, 9.3, 10.0, 10.5], "optB88-vdW": [-0.47, 0.46, 9.1, 9.8, 10.3], "RPBE": [-0.55, 0.36, 10.1, 10.7, 11.1], "bonds_at_the_saddle": "C–H 1.56 Å", "log10_prefactor": 13.9}, {"step": "Rh(CH2CHCH2)(CH2CHCH)* → Rh(CH2CHCH2)* + CH2CHCH*", "note": "Its lowest proposed path had no saddle. Any further barrier is the height of a pose on that path over the lowest one.", "rev-vdW-DF2": [1.11, 1.5, 3.5, 5.0], "r²SCAN+rVV10": [1.1, 1.12, 1.7, 3.7, 5.2], "optB88-vdW": [1.07, 1.11, 1.9, 3.8, 5.2], "RPBE": [0.91, 1.01, 2.9, 4.7, 6.0], "log10_prefactor": 13.6}, {"step": "Rh(CH2CHCH2)* → Rh(CH2CHCH)* + H*", "rev-vdW-DF2": [0.13, 0.71, 6.4, 7.5, 8.2], "r²SCAN+rVV10": [0.11, 0.67, 6.8, 7.8, 8.5], "optB88-vdW": [0.28, 0.87, 4.7, 6.1, 7.0], "RPBE": [0.54, 1.02, 3.1, 4.7, 5.8], "bonds_at_the_saddle": "C–H 1.68 Å", "log10_prefactor": 13.7}, {"step": "Rh(CH2CHCH)* → Rh* + CH2CHCH*", "rev-vdW-DF2": [0.7, 0.94, 3.5, 5.2, 6.5], "r²SCAN+rVV10": [0.66, 0.96, 3.3, 5.1, 6.3], "optB88-vdW": [0.64, 0.87, 4.3, 5.9, 7.0], "RPBE": [0.62, 0.9, 4.0, 5.6, 6.8], "bonds_at_the_saddle": "Rh–C 2.92 Å", "log10_prefactor": 13.5}, {"step": "CH2CHCH* → CH2CCH* + H*", "times": "3", "rev-vdW-DF2": [-0.43, 0.82, 5.6, 6.9, 7.9], "r²SCAN+rVV10": [-0.51, 0.85, 5.4, 6.7, 7.6], "optB88-vdW": [-0.33, 0.89, 4.9, 6.3, 7.3], "RPBE": [-0.35, 0.94, 4.4, 5.9, 7.0], "bonds_at_the_saddle": "C–H 1.49 Å", "log10_prefactor": 14.1}, {"step": "2 H* → H2*", "times": "3", "rev-vdW-DF2": [0.47, 0.48, 7.8, 8.9, 9.7], "r²SCAN+rVV10": [0.49, 0.49, 7.6, 8.8, 9.6], "optB88-vdW": [0.45, 0.48, 8.0, 9.1, 9.9], "RPBE": [0.43, 0.45, 8.3, 9.3, 10.0], "bonds_at_the_saddle": "H–H 1.18 Å", "log10_prefactor": 13.2}, {"step": "H2* → H2(g)", "times": "3", "rev-vdW-DF2": [0.52, 0.52, 9.4, 10.3, 10.9], "r²SCAN+rVV10": [0.71, 0.71, 7.3, 8.5, 9.4], "optB88-vdW": [0.41, 0.41, 10.5, 11.2, 11.6], "RPBE": [0.3, 0.3, 11.7, 12.1, 12.5], "log10_prefactor": 14.8}, {"step": "Rh* → Rh(s)", "reaction_energy_eV": {"rev-vdW-DF2": -1.04, "r²SCAN+rVV10": -1.07, "optB88-vdW": -0.93, "RPBE": -0.76}}, {"step": "4/13 Rh(s) + Al* → 1/13 Rh4Al13(s)", "times": "13/4", "reaction_energy_eV": {"rev-vdW-DF2": -0.19, "r²SCAN+rVV10": -0.28, "optB88-vdW": -0.17, "RPBE": -0.42}}, {"step": "1/9 Rh4Al13(s) → 4/9 RhAl(s) + Al*", "times": "9/4", "reaction_energy_eV": {"rev-vdW-DF2": -0.41, "r²SCAN+rVV10": -0.37, "optB88-vdW": -0.43, "RPBE": -0.18}}]}, {"dose": "Al(N(CH3)2)3", "sum": "1/2 [Al(N(CH3)2)3]2(g) + 2 Al* → 3 Al(N(CH3)2)*", "steps": [{"step": "[Al(N(CH3)2)3]2(g) → 2 Al(N(CH3)2)3*", "times": "1/2", "rev-vdW-DF2": [-3.49, 0.0, 4.7, 4.6, 4.3], "r²SCAN+rVV10": [-3.69, 0.0, 4.7, 4.6, 4.5], "optB88-vdW": [-3.67, 0.0, 4.7, 4.6, 4.5], "RPBE": [-0.82, 0.0, -0.3, -1.8, -3.7]}, {"step": "Al(N(CH3)2)3* → Al(N(CH3)2)2* + N(CH3)2*", "rev-vdW-DF2": [-0.05, 0.59, 7.1, 8.2, 8.9], "r²SCAN+rVV10": [-0.08, 0.61, 6.8, 8.0, 8.8], "optB88-vdW": [0.08, 0.61, 6.8, 7.9, 8.8], "RPBE": [0.06, 0.45, 8.5, 9.4, 10.0], "bonds_at_the_saddle": "Al–N 3.06 Å", "log10_prefactor": 13.3}, {"step": "Al(N(CH3)2)2* → Al(N(CH3)2)* + N(CH3)2*", "rev-vdW-DF2": [0.41, 0.77, 6.1, 7.5, 8.5], "r²SCAN+rVV10": [0.31, 0.7, 6.8, 8.1, 9.0], "optB88-vdW": [0.51, 0.82, 5.6, 7.0, 8.1], "RPBE": [0.2, 0.62, 7.7, 8.8, 9.6], "bonds_at_the_saddle": "Al–N 2.64 Å", "log10_prefactor": 14.3}, {"step": "Al* + N(CH3)2* → Al(N(CH3)2)*", "times": "2", "rev-vdW-DF2": [-0.8, 0.35, 9.2, 9.9, 10.4], "r²SCAN+rVV10": [-0.86, 0.39, 8.8, 9.6, 10.1], "optB88-vdW": [-0.84, 0.34, 9.4, 10.0, 10.5], "RPBE": [-1.44, 0.31, 9.7, 10.3, 10.7], "bonds_at_the_saddle": "Al–N 2.66 Å", "log10_prefactor": 13.0}]}, {"dose": "H2", "sum": "3 Al(N(CH3)2)* + 3 CH2CCH* + 3 H2(g) → 3 Al* + 3 CH3CHCH2(g) + 3 HCN(g) + 3 CH4(g)", "steps": [{"step": "H2(g) → H2*", "times": "3", "rev-vdW-DF2": [-0.52, 0.0, 5.8, 5.7, 5.7], "r²SCAN+rVV10": [-0.71, 0.0, 5.8, 5.7, 5.7], "optB88-vdW": [-0.41, 0.0, 5.8, 5.7, 5.7], "RPBE": [-0.3, 0.0, 5.8, 5.7, 5.7]}, {"step": "H2* → 2 H*", "times": "3", "rev-vdW-DF2": [-0.47, 0.01, 13.0, 13.1, 13.1], "r²SCAN+rVV10": [-0.49, 0.0, 13.0, 13.1, 13.1], "optB88-vdW": [-0.45, 0.03, 13.0, 13.1, 13.1], "RPBE": [-0.43, 0.02, 13.0, 13.1, 13.1], "bonds_at_the_saddle": "H–H 1.18 Å", "log10_prefactor": 13.2}, {"step": "Al(N(CH3)2)* + H* → AlH(N(CH3)2)*", "times": "3", "rev-vdW-DF2": [0.1, 0.13, 11.9, 12.2, 12.4], "r²SCAN+rVV10": [0.08, 0.12, 12.1, 12.3, 12.5], "optB88-vdW": [0.08, 0.12, 12.0, 12.3, 12.5], "RPBE": [0.09, 0.12, 12.0, 12.3, 12.5], "bonds_at_the_saddle": "Al–H 2.52 Å", "log10_prefactor": 13.3}, {"step": "AlH(N(CH3)2)* → AlH* + N(CH3)2*", "times": "3", "rev-vdW-DF2": [0.75, 0.94, 1.4, 3.1, 4.3], "r²SCAN+rVV10": [0.83, 1.03, 0.5, 2.4, 3.7], "optB88-vdW": [0.71, 0.9, 1.9, 3.5, 4.7], "RPBE": [1.23, 1.44, -3.9, -1.3, 0.6], "bonds_at_the_saddle": "Al–N 2.65 Å", "log10_prefactor": 11.4}, {"step": "N(CH3)2* → CH3NCH2* + H*", "times": "3", "rev-vdW-DF2": [-0.07, 0.59, 7.7, 8.6, 9.3], "r²SCAN+rVV10": [-0.07, 0.58, 7.8, 8.7, 9.3], "optB88-vdW": [0.02, 0.69, 6.6, 7.7, 8.5], "RPBE": [0.06, 0.69, 6.6, 7.7, 8.5], "bonds_at_the_saddle": "C–H 1.56 Å", "log10_prefactor": 13.8}, {"step": "CH3NCH2* → CH3NCH* + H*", "times": "3", "rev-vdW-DF2": [-0.35, 0.24, 11.8, 12.0, 12.2], "r²SCAN+rVV10": [-0.47, 0.15, 12.7, 12.8, 12.9], "optB88-vdW": [-0.25, 0.36, 10.5, 11.0, 11.4], "RPBE": [-0.33, 0.27, 11.5, 11.8, 12.1], "bonds_at_the_saddle": "C–H 1.54 Å", "log10_prefactor": 14.2}, {"step": "CH3NCH* → CH3NC* + H*", "times": "3", "rev-vdW-DF2": [0.04, 1.09, 3.8, 5.7, 7.0], "r²SCAN+rVV10": [0.0, 1.15, 3.2, 5.1, 6.5], "optB88-vdW": [0.05, 1.13, 3.4, 5.3, 6.7], "RPBE": [-0.34, 0.87, 6.1, 7.6, 8.6], "bonds_at_the_saddle": "C–H 1.38 Å", "log10_prefactor": 15.2}, {"step": "CH3NC* → CH2NC* + H*", "times": "3", "rev-vdW-DF2": [0.62, 1.4, -1.0, 1.2, 2.8], "r²SCAN+rVV10": [0.58, 1.5, -2.1, 0.4, 2.1], "optB88-vdW": [0.71, 1.44, -1.5, 0.9, 2.6], "RPBE": [1.07, 1.67, -3.9, -1.1, 0.8], "bonds_at_the_saddle": "C–H 2.21 Å", "log10_prefactor": 13.5}, {"step": "CH2NC* → CN* + CH2*", "times": "3", "rev-vdW-DF2": [-0.06, 0.68, 6.7, 7.9, 8.7], "r²SCAN+rVV10": [-0.19, 0.68, 6.7, 7.9, 8.7], "optB88-vdW": [-0.05, 0.63, 7.2, 8.3, 9.1], "RPBE": [-0.02, 0.63, 7.3, 8.4, 9.1], "bonds_at_the_saddle": "N–C 2.15 Å", "log10_prefactor": 13.9}, {"step": "AlH* → Al* + H*", "times": "3", "rev-vdW-DF2": [-0.04, 0.34, 9.8, 10.4, 10.8], "r²SCAN+rVV10": [-0.04, 0.37, 9.5, 10.2, 10.6], "optB88-vdW": [0.04, 0.42, 8.9, 9.7, 10.2], "RPBE": [0.12, 0.48, 8.3, 9.2, 9.8], "bonds_at_the_saddle": "Al–H 2.19 Å", "log10_prefactor": 13.4}, {"step": "CH2CCH* + H* → CH2CHCH*", "times": "3", "rev-vdW-DF2": [0.43, 1.25, -0.3, 2.0, 3.7], "r²SCAN+rVV10": [0.51, 1.36, -1.5, 1.0, 2.8], "optB88-vdW": [0.33, 1.22, 0.0, 2.3, 3.9], "RPBE": [0.35, 1.29, -0.8, 1.6, 3.3], "bonds_at_the_saddle": "C–H 1.49 Å", "log10_prefactor": 13.0}, {"step": "CH2CHCH* + H* → CH2CHCH2*", "times": "3", "rev-vdW-DF2": [-0.54, 0.51, 7.3, 8.3, 9.0], "r²SCAN+rVV10": [-0.45, 0.56, 6.9, 7.9, 8.7], "optB88-vdW": [-0.61, 0.52, 7.3, 8.3, 9.0], "RPBE": [-0.67, 0.51, 7.3, 8.4, 9.1], "bonds_at_the_saddle": "C–H 1.65 Å", "log10_prefactor": 12.8}, {"step": "CH2CHCH2* + H* → CH3CHCH2*", "times": "3", "rev-vdW-DF2": [0.12, 0.78, 4.6, 6.1, 7.2], "r²SCAN+rVV10": [0.17, 0.81, 4.3, 5.9, 7.0], "optB88-vdW": [0.03, 0.81, 4.3, 5.9, 7.0], "RPBE": [-0.07, 0.76, 4.9, 6.3, 7.4], "bonds_at_the_saddle": "C–H 1.55 Å", "log10_prefactor": 13.0}, {"step": "CH3CHCH2* → CH3CHCH2(g)", "times": "3", "rev-vdW-DF2": [1.03, 1.03, 6.9, 8.6, 9.8], "r²SCAN+rVV10": [1.19, 1.19, 5.1, 7.2, 8.6], "optB88-vdW": [0.98, 0.98, 7.4, 9.0, 10.2], "RPBE": [0.2, 0.2, 13.0, 13.1, 13.1], "log10_prefactor": 17.7}, {"step": "CN* + H* → HCN*", "times": "3", "rev-vdW-DF2": [0.16, 0.99, 2.9, 4.8, 6.1], "r²SCAN+rVV10": [0.21, 1.1, 1.7, 3.8, 5.3], "optB88-vdW": [0.18, 1.01, 2.7, 4.6, 6.0], "RPBE": [0.27, 0.89, 4.0, 5.7, 6.9], "bonds_at_the_saddle": "C–H 1.38 Å", "log10_prefactor": 13.6}, {"step": "HCN* → HCN(g)", "times": "3", "rev-vdW-DF2": [1.32, 1.32, 3.0, 5.4, 7.0], "r²SCAN+rVV10": [1.56, 1.56, 0.5, 3.3, 5.3], "optB88-vdW": [1.2, 1.2, 4.3, 6.5, 8.0], "RPBE": [0.55, 0.55, 11.3, 12.2, 12.8], "log10_prefactor": 17.0}, {"step": "CH2* + H* → CH3*", "times": "3", "rev-vdW-DF2": [-0.26, 0.39, 8.8, 9.6, 10.1], "r²SCAN+rVV10": [-0.29, 0.41, 8.5, 9.4, 10.0], "optB88-vdW": [-0.32, 0.39, 8.7, 9.6, 10.1], "RPBE": [-0.34, 0.36, 9.0, 9.8, 10.3], "bonds_at_the_saddle": "C–H 1.73 Å", "log10_prefactor": 13.0}, {"step": "CH3* + H* → CH4*", "times": "3", "rev-vdW-DF2": [-0.16, 0.65, 6.6, 7.9, 8.8], "r²SCAN+rVV10": [0.01, 0.78, 5.1, 6.7, 7.8], "optB88-vdW": [-0.31, 0.62, 6.9, 8.2, 9.1], "RPBE": [-0.58, 0.51, 8.0, 9.1, 9.8], "bonds_at_the_saddle": "C–H 1.60 Å", "log10_prefactor": 13.6}, {"step": "CH4* → CH4(g)", "times": "3", "rev-vdW-DF2": [0.12, 0.12, 11.4, 11.4, 11.4], "r²SCAN+rVV10": [0.15, 0.15, 11.1, 11.2, 11.2], "optB88-vdW": [0.16, 0.16, 11.0, 11.1, 11.1], "RPBE": [-0.07, 0.0, 13.0, 13.1, 12.8], "log10_prefactor": 12.5}]}]}, "competing_reactions": {"fastest_steps_of_each_reactant_and_ligand": {"Rh(CH2CHCH2)3*": [{"step": "Rh(CH2CHCH2)3* → Rh(CH2CHCH2)3(g)", "rev-vdW-DF2": [0.8, 0.8, 9.3, 10.7, 11.6], "r²SCAN+rVV10": [1.04, 1.04, 6.7, 8.6, 9.8], "optB88-vdW": [0.82, 0.82, 9.2, 10.6, 11.5], "RPBE": [-0.41, 0.0, 13.0, 13.1, 13.1], "log10_prefactor": 17.7}, {"step": "Rh(CH2CHCH2)3* → Rh(CH2CHCH2)2(CH2CHCH)* + H*", "values": "as above"}, {"step": "Rh(CH2CHCH2)3* → Rh(CH2CHCH2)2* + CH2CHCH2*", "note": "Its top isn't a converged saddle, but is held where a learned potential's was.", "rev-vdW-DF2": [-2.44, 0.78, 5.4, 6.7, 7.6], "r²SCAN+rVV10": [-2.65, 0.84, 4.7, 6.2, 7.2], "optB88-vdW": [-2.25, 0.78, 5.4, 6.7, 7.7], "RPBE": [-1.52, 0.87, 4.4, 5.9, 7.0], "log10_prefactor": 13.6}], "Al(N(CH3)2)3*": [{"step": "Al(N(CH3)2)3* → Al(N(CH3)2)2* + N(CH3)2*", "values": "as above"}, {"step": "Al(N(CH3)2)3* → Al(N(CH3)2)3(g)", "rev-vdW-DF2": [2.69, 2.69, -9.0, -4.1, -0.7], "r²SCAN+rVV10": [2.9, 2.9, -11.2, -6.0, -2.3], "optB88-vdW": [2.85, 2.85, -10.7, -5.5, -1.9], "RPBE": [0.83, 0.83, 10.8, 12.2, 13.1], "log10_prefactor": 19.5}], "H2*": [{"step": "H2* → 2 H*", "values": "as above"}, {"step": "H2* → H2(g)", "values": "as above"}], "CH2CHCH2*": [{"step": "CH2CHCH2* → CH2CHCH* + H*", "rev-vdW-DF2": [0.54, 1.05, 3.1, 4.8, 6.0], "r²SCAN+rVV10": [0.45, 1.0, 3.7, 5.3, 6.4], "optB88-vdW": [0.61, 1.13, 2.3, 4.1, 5.4], "RPBE": [0.67, 1.18, 1.8, 3.7, 5.1], "bonds_at_the_saddle": "C–H 1.65 Å", "log10_prefactor": 14.1}], "N(CH3)2*": [{"step": "N(CH3)2* → CH3NCH2* + H*", "values": "as above"}]}, "the_precursor_alone": {"about": "One dose and purge of the precursor on the clean face at 400 °C, in rev-vdW-DF2's simulation.", "gases_given_off_less_taken_up_per_nm2": {"H2(g)": 6.4, "Rh(CH2CHCH2)3(g)": -0.98, "C2H2(g)": 0.15}, "left_on_each_nm2": {"C2*": 3.5, "CH2CCH*": 0.52, "Rh*": 0.42}, "one_of_its_routes": "Rh(CH2CHCH2)3(g) → Rh(s) + 3 CH2CCH* + 3 H2(g)", "steps": [{"step": "Rh(CH2CHCH2)3(g) → Rh(CH2CHCH2)3*", "values": "as above"}, {"step": "Rh(CH2CHCH2)3* → Rh(CH2CHCH2)2(CH2CHCH)* + H*", "values": "as above"}, {"step": "Rh(CH2CHCH2)2(CH2CHCH)* → Rh(CH2CHCH2)2* + CH2CHCH*", "values": "as above"}, {"step": "Rh(CH2CHCH2)2* → Rh(CH2CHCH2)(CH2CHCH)* + H*", "values": "as above"}, {"step": "Rh(CH2CHCH2)(CH2CHCH)* → Rh(CH2CHCH2)* + CH2CHCH*", "values": "as above"}, {"step": "Rh(CH2CHCH2)* → Rh(CH2CHCH)* + H*", "values": "as above"}, {"step": "Rh(CH2CHCH)* → Rh* + CH2CHCH*", "values": "as above"}, {"step": "CH2CHCH* → CH2CCH* + H*", "times": "3", "values": "as above"}, {"step": "2 H* → H2*", "times": "3", "values": "as above"}, {"step": "H2* → H2(g)", "times": "3", "values": "as above"}, {"step": "Rh* → Rh(s)", "values": "as above"}]}, "by_thermodynamics": {"about": "Each reactant's most favourable overall reaction by itself or with the film, whatever its rate, among the calculated solids and this network's gases, by rev-vdW-DF2's free energy at 300 °C.", "Rh(CH2CHCH2)3": {"reaction": "Rh(CH2CHCH2)3(g) → Rh(s) + 21/4 C(s) + 15/4 CH4(g)", "electronic energy, and free energy at 200, 300 and 400 °C with each gas at 1 bar, in eV": {"rev-vdW-DF2": [-5.27, -6.95, -7.27, -7.58], "r²SCAN+rVV10": [-5.4, -7.09, -7.41, -7.71], "optB88-vdW": [-5.31, -6.99, -7.31, -7.62], "RPBE": [-4.77, -6.46, -6.78, -7.08]}, "agreement": "The functionals agree on the sign at 300 °C, where they differ by up to 0.63 eV, or 9% of its mean size."}, "Al(N(CH3)2)3": {"reaction": "4 RhAl(s) + [Al(N(CH3)2)3]2(g) → 6 AlN(s) + 4 Rh(s) + 3 C(s) + 9 CH4(g)", "electronic energy, and free energy at 200, 300 and 400 °C with each gas at 1 bar, in eV": {"rev-vdW-DF2": [-10.12, -15.53, -16.48, -17.41], "r²SCAN+rVV10": [-10.77, -16.17, -17.12, -18.06], "optB88-vdW": [-11.02, -16.42, -17.38, -18.31], "RPBE": [-9.38, -14.78, -15.74, -16.67]}, "agreement": "The functionals agree on the sign at 300 °C, where they differ by up to 1.64 eV, or 10% of its mean size."}, "H2": "none"}, "decomposition_in_the_gas": {"method": "Single points in Gaussian bases in our DFT code, on PBE0-D3(BJ) structures, for the single steps that a search with the learned potential OrbMol-v2 found likeliest. Saddles have transition-state theory's rates, and bonds that break without one a ceiling, from rejoining at every collision. The rates are for 10 Pa of the vapour in 100 Pa of N2, and are forward ones alone, so less is lost where the products rejoin. Surfaces, chains and routes of several steps aren't counted, and can be far faster. Against 5 measured rates of silanes' and aluminium alkyls' eliminations at high pressure, the rates were off by a mean factor of 18.1 in ωB97M-V, 19.8 in PBE0-D3(BJ) and 86.0 in r²SCAN-D4. As free-energy barriers, in ωB97M-V, 8 differences between them of over 0.2 eV (0.68 on average) were 29% off, and 100% had the right sign. So ωB97M-V missed our pass mark (tenfold, with differences under 50% off and 85% right in sign). No transition metal's rate was checked, nor the slowing at low pressure. These rates aren't in the simulation.", "Rh(CH2CHCH2)3": {"fastest_at_400_°C": "Rh(CH2CHCH2)3 → Rh(CH2CHCH2)2 + CH2CHCH2", "doubts": ["Some of these results are doubtful; see the notes after them."], "log10 of a ceiling on the calculated channels' forward rate per second at 200, 300 and 400 °C": {"ωB97M-V": [-1.8, 1.6, 3.9], "PBE0-D3(BJ)": [-2.3, 1.6, 4.2], "r²SCAN-D4": [-3.0, 1.0, 3.7], "ωB97M(2)": [-7.4, -2.7, 0.6], "CCSD(T)": [-5.3, -1.0, 2.1]}, "notes_on_the_results": {"doubts": ["The total lacks Rh(CH2CHCH2)3 → RhH(CH2CHCH2)2 + CH2CCH2, which has no rate but may be faster.", "ωB97M-V's energy of Rh(CH2CHCH2)3 → Rh(CH2CHCH2)2 + CH2CHCH2 is 34 kJ/mol below CCSD(T)'s 261 (both electronic), so the main value is unsure.", "The energy of Rh(CH2CHCH2)3 → Rh(CH2CHCH2)2 + CH2CHCH2 by ωB97M(2) lies 51 kJ/mol outside the other functionals' 221 to 227 (all electronic). Either side may be wrong."]}}, "Al(N(CH3)2)3": {"fastest_at_400_°C": "Al(N(CH3)2)3 → AlH(N(CH3)2)2 + CH3NCH2", "doubts": ["These are the rates of the route through single Al(N(CH3)2)3 alone, and neither the vapour's rate nor a ceiling on it: at 300 °C it's mostly oligomers, which may decompose far faster by themselves.", "Some of these results are doubtful; see the notes after them."], "log10 of the calculated channels' forward rate per second at 200, 300 and 400 °C": {"ωB97M-V": [-10.5, -5.0, -1.2], "PBE0-D3(BJ)": [-9.6, -4.3, -0.5], "r²SCAN-D4": [-8.3, -3.2, 0.4], "ωB97M(2)": [-10.5, -5.0, -1.2], "CCSD(T)": [-10.8, -5.3, -1.4]}, "notes_on_the_results": {"doubts": ["The splitting of Al2(N(CH3)2)6 isn't counted as decomposition. In ωB97M-V, under 0.1% of the formula units in 10 Pa are single Al(N(CH3)2)3 at 100 °C, and 16.8% at 400 °C. The total lacks their reactions with each other, and the oligomers' own channels."]}}, "H2": {"fastest_at_400_°C": "H2 → 2 H", "log10 of a ceiling on the calculated channels' forward rate per second at 200, 300 and 400 °C": {"ωB97M-V": [-39.8, -31.6, -25.8], "PBE0-D3(BJ)": [-38.0, -30.1, -24.5], "r²SCAN-D4": [-39.4, -31.3, -25.6], "ωB97M(2)": [-39.8, -31.6, -25.8], "CCSD(T)": [-40.2, -31.9, -26.1]}}}}, "simulated_growth": {"about": "Simulated every 25 °C. Growth is the metal's atoms a nm² in the last cycle, and counts from 0.15. It's unlimited, as in chemical vapour deposition, if it's over 30 or if a dose of the precursor by itself still deposits over a quarter as much after 200 to 1,900 s of it, on the shared steps, which lack any traps or routes that this cycle's add. That deposit may then still be changing, by tenfold or more. What one reactant deposits otherwise is named at about that share, and etching is a net loss of the metal. Such rates assume an endless supply of gas. Self-limited growth needn't be saturated, since the cycle may clear the residues that stop a reactant by itself. A window is where growth is self-limited, the metal's share of the deposit is within 9 at.% of the film's, the precursor doesn't go on depositing with its residues, and no foreign solid is named. One is named only if it's favoured at the end of every dose (in unlimited growth, of the precursor's), among the elements and the incomplete set of compounds, nearly all binary, that were calculated. The face also has to hold over one atom a nm² of each of its foreign elements, even if only in whole ligands, so a solid may be favoured within a window too. Of several, the one that gains most for each of its atoms is named, though another may be more stable. Where the cycles swing, and no solid passes that test in all of them, one that passes it in over half of them is named. Wherever growth passed those tests as self-limited, up to five cycles were also run with the precursor's dose 100 times as long, and likewise with that of any co-reactant with Al or Zn. The precursor's part of a deposit is its metal, and that co-reactant's is all the rest. Unless that part was then under 4.5 atoms a nm², or under 7.5 times the usual growth, whole runs followed with the dose 10 and 100 times as long, and one that swings gives its mean. A rise from one length to the next is steep if each usual dose's length adds over 0.15 atoms a nm², and over a quarter of the usual growth. Growth doesn't count as self-limited where that part passes 45 atoms a nm² (80 for the precursor on a metal, with a co-reactant of Si or B, or with one of Al or Zn where the precursor alone deposits under 0.15) with or after a steep rise, even if it then levels off. Where the hundredfold dose gave under 45, but over 13.5 and over 22.5 times the usual growth, a dose 1,000 times as long was run too, which counts only if its own rise is steep. All those runs start from the clean face, which a longer dose can poison sooner, so a rise can be missed. The amounts are given up to 400 °C, and not for the further runs. All four functionals put every checked deposition from a halide, a carbonyl or RuO4 too far uphill, by about half of its enthalpy's mean size, so a lack of growth, or etching, may be false even where they agree.", "doubt": "The precursor's carbon has no sink in the model's main runs, so any that stays shuts the face, and limits the growth by assumption. A lack of deposition by the precursor alone, or a window's upper end, is therefore no sign that it's stable. In the other limit, if its carbon can also become graphite with no barrier, which may be too easy, the precursor alone first goes on depositing at 325 °C in rev-vdW-DF2. Only bare C atoms and chains become graphite, so any other fragments can jam the face, and delay that by over 100 K. In rev-vdW-DF2 at 350 °C a dose converts or removes nearly all of the main solid in the one layer within reach, so with a deeper reach it might go on.", "rev-vdW-DF2": {"outcomes": {"50 °C": "no growth of RhAl", "75 to 150 °C": "no growth of RhAl, with solid AlN favoured", "175 to 200 °C": "the cycles deposit an excess of the co-reactant's metal, with solid AlN favoured", "225 °C": "self-limited growth, off the film's composition, with solid C favoured", "250 to 325 °C": "self-limited growth", "350 °C": "growth, off the film's composition; a dose converts or removes nearly all of the main solid within reach, so the amounts may depend on that assumed depth; the co-reactant by itself, from the clean face, goes on depositing its own metal", "375 to 450 °C": "growth, off the film's composition; the co-reactant by itself, from the clean face, goes on depositing its own metal", "475 to 550 °C": "the cycles deposit an excess of the co-reactant's metal, off the film's composition; the co-reactant by itself, from the clean face, goes on depositing its own metal", "575 to 650 °C": "growth, off the film's composition; the co-reactant by itself, from the clean face, goes on depositing its own metal"}, "°C": [100, 150, 200, 250, 300, 350, 400], "Rh in a cycle": [0.036, 0, 0.041, 1.3, 1.2, 1.1, 0.96], "Al in a cycle": [0.036, 0.21, 1.6, 1.5, 1.5, 3.5, 6.2], "Rh from the precursor alone, with no sink for its carbon": [0, 0, 0, 0, 0, 0, 0], "Rh from the precursor alone, if its residues can form solids, and its carbon graphite, with no barrier": [0, 0, 0, 0, 0.087, 2.4, 26], "atoms from Al(N(CH3)2)3 alone, in one dose after a long exposure of the clean face": [0, 0, 0, 0.0082, 0.05, 0.55, 3.9], "atoms a nm² in a cycle with longer doses of Al(N(CH3)2)3": {"325 °C": {"times as long": [1, 10, 100], "Rh": [1.1, 1.1, 1.1], "Al": [1.5, 3.9, 20]}}, "still_changing_in_the_last_cycle": "150 °C", "C left in broken ligands by its first dose": [7.3, 7.8, 9.5, 11, 11, 9.7, 8.5], "at_150_°C_where_the_cycles_give_no_growth": {"left_on_each_nm2": {"Al*": 12, "CH3NC*": 3.9, "Al(N(CH3)2)*": 3.8, "AlH*": 0.85}, "most_limiting_step": "Rh(CH2CHCH2)3* → Rh(CH2CHCH2)2(CH2CHCH)* + H*, in the dose and purge of Rh(CH2CHCH2)3. Its barrier on the bare face is 0.57 eV. Made ten times faster both ways, it raises the growth a few cycles later from 6.2e-05 to 0.00056, the most of 54 tried that pile up no residue. Over the last 20 of 200 more cycles the mean growth is 0.00038 with that haste, and 4e-05 without."}}, "r²SCAN+rVV10": {"outcomes": {"50 °C": "no growth of RhAl", "75 to 200 °C": "no growth of RhAl, with solid AlN favoured", "225 to 250 °C": "the cycles deposit an excess of the co-reactant's metal, with solid AlN favoured", "275 °C": "self-limited growth, with solid C favoured", "300 to 375 °C": "self-limited growth", "400 °C": "self-limited growth, off the film's composition", "425 to 550 °C": "growth, off the film's composition; the co-reactant by itself, from the clean face, goes on depositing its own metal", "575 °C": "growth, off the film's composition; the deposit rises steeply with a longer dose of Al(N(CH3)2)3, to several layers", "600 to 650 °C": "growth, off the film's composition; the co-reactant by itself, from the clean face, goes on depositing its own metal"}, "°C": [100, 150, 200, 250, 300, 350, 400], "Rh in a cycle": [0.0067, 0.048, 0, 0.15, 1.7, 1.4, 1.3], "Al in a cycle": [0.0067, 0.048, 0.37, 1.8, 1.7, 1.4, 3.3], "Rh from the precursor alone, with no sink for its carbon": [0, 0, 0, 0, 0, 0, 0], "Rh from the precursor alone, if its residues can form solids, and its carbon graphite, with no barrier": [0, 0, 0, 0, 0, 0, 1.3], "atoms from Al(N(CH3)2)3 alone, in one dose after a long exposure of the clean face": [0, 0, 0, 0, 0.0086, 0.032, 0.31], "atoms a nm² in a cycle with longer doses of Al(N(CH3)2)3": {"375 °C": {"times as long": [1, 10, 100], "Rh": [1.3, 1.3, 1.3], "Al": [1.6, 2.3, 10]}, "400 °C": {"times as long": [1, 10, 100, 1000], "Rh": [1.3, 1.2, 1.2, 1.2], "Al": [3.3, 5.2, 32, 310]}}, "still_changing_in_the_last_cycle": "200 °C", "C left in broken ligands by its first dose": [7.3, 7.4, 7.6, 8.2, 10, 12, 11], "at_200_°C_where_the_cycles_give_no_growth": {"left_on_each_nm2": {"Al*": 16, "CH3NC*": 3.8, "Al(N(CH3)2)*": 3.3, "AlH*": 1.6}, "most_limiting_step": "CH3NC* → CH2NC* + H*, in the dose and purge of Al(N(CH3)2)3. Its barrier on the bare face is 1.50 eV. Made ten times faster both ways, it raises the growth a few cycles later from 0.0022 to 0.02, the most of 48 tried that pile up no residue. Over the last 20 of 200 more cycles the mean growth is 0.02 with that haste, and 0.0022 without."}}, "optB88-vdW": {"°C": [100, 150, 200, 250, 300, 350, 400], "Rh in a cycle": [0.031, 0.14, 1.0, 1.3, 1.2, 1.1, 1.0], "Al in a cycle": [0.031, 0.14, 1.0, 1.3, 1.4, 1.5, 1.6], "Rh from the precursor alone, with no sink for its carbon": [0, 0, 0, 0, 0, 0, 0], "Rh from the precursor alone, if its residues can form solids, and its carbon graphite, with no barrier": [0, 0, 0, 0, 0.39, 9.0, 45], "atoms from Al(N(CH3)2)3 alone, in one dose after a long exposure of the clean face": [0, 0, 0, 0.023, 0.025, 0.23, 1.6], "atoms a nm² in a cycle with longer doses of Al(N(CH3)2)3": {"325 °C": {"times as long": [1, 10, 100], "Rh": [1.1, 1.1, 1.1], "Al": [1.4, 1.5, 13]}, "350 °C": {"times as long": [1, 10, 100, 1000], "Rh": [1.1, 1.1, 1.0, 1.0], "Al": [1.5, 1.6, 28, 230]}}, "earlier_cycles_that_did_grow_where_the_last_doesn't,_if_ten_or_more": {"150 °C": 10}, "where_the_layer_swings_from_cycle_to_cycle_so_that_the_last_ones'_mean_is_given": "225 to 250 °C", "C left in broken ligands by its first dose": [6.6, 8.2, 9.3, 11, 9.4, 8.7, 8.1], "at_150_°C_where_the_cycles_give_no_growth": {"left_on_each_nm2": {"Al(N(CH3)2)*": 4.2, "CH3NC*": 3.4, "CH2CCH*": 0.26, "Al*": 0.18}, "most_limiting_step": "CH3NC* → CH2NC* + H*, in the dose and purge of Al(N(CH3)2)3. Its barrier on the bare face is 1.44 eV. Made ten times faster both ways, it raises the growth a few cycles later from 0.14 to 0.48, the most of 34 tried that pile up no residue. Over the last 20 of 200 more cycles the mean growth is 0.48 with that haste, and 0.14 without."}}, "RPBE": {"outcomes": {"50 to 300 °C": "no growth of RhAl", "325 °C": "no growth of RhAl, with solid C favoured", "350 to 375 °C": "no growth of RhAl, with solid Al4C3 favoured", "400 °C": "the cycles deposit an excess of the co-reactant's metal, with solid Al4C3 favoured", "425 to 650 °C": "the cycles deposit an excess of the co-reactant's metal"}, "°C": [100, 150, 200, 250, 300, 350, 400], "Rh in a cycle": [0, 0, 0, 0, 0, 0, 0], "Al in a cycle": [0, 0, 0, 0, 0.022, 0.4, 1.1], "Rh from the precursor alone, with no sink for its carbon": [0, 0, 0, 0, 0, 0, 0], "Rh from the precursor alone, if its residues can form solids, and its carbon graphite, with no barrier": [0, 0, 0, 0, 0, 0, 0], "still_changing_in_the_last_cycle": "300 to 325 °C", "C left in broken ligands by its first dose": [0, 0, 0, 0, 0, 0, 0], "at_375_°C_where_the_cycles_give_no_growth": {"left_on_each_nm2": {"Al*": 16, "Al(N(CH3)2)*": 2.1}, "most_limiting_step": "Rh(CH2CHCH2)3* → Rh(CH2CHCH2)2(CH2CHCH)* + H*, in the dose and purge of Rh(CH2CHCH2)3. Its barrier on the bare face is 0.71 eV. Made ten times faster both ways, it raises the growth a few cycles later from 3.6e-08 to 3.5e-07, the most of 56 tried that pile up no residue. Over the last 20 of 200 more cycles the mean growth is 3.5e-07 with that haste, and 3.6e-08 without."}}, "rev-vdW-DF2, if every adsorbate crowds every other": {"50 to 125 °C": "no growth of RhAl", "150 °C": "self-limited growth", "175 to 250 °C": "self-limited growth, off the film's composition", "275 to 475 °C": "self-limited growth", "500 to 650 °C": "no growth of RhAl"}}, "one_simulated_cycle": {"about": "Cycle 74 of rev-vdW-DF2's simulation at 300 °C, on each nm². Only the largest amounts are given.", "doses": [{"dose": "Rh(CH2CHCH2)3", "gases_given_off_less_taken_up": {"H2(g)": 4.7, "Rh(CH2CHCH2)3(g)": -1.2}, "left_after_its_purge": {"Al*": 11, "CH2CCH*": 2.7, "C2*": 1.2, "Al(CH2CHCH2)*": 0.11, "AlH*": 0.056}, "change_in_solids": {"RhAl(s)": 1.7, "Rh2Al5(s)": -0.23}}, {"dose": "Al(N(CH3)2)3", "gases_given_off_less_taken_up": {"[Al(N(CH3)2)3]2(g)": -0.7, "H2(g)": 0.17, "Al(N(CH3)2)3(g)": -0.11, "CH3NCH2(g)": 0.071, "HN(CH3)2(g)": 0.023, "C2H2(g)": 0.014, "HCN(g)": 0.013}, "left_after_its_purge": {"Al*": 9.0, "Al(N(CH3)2)*": 4.5, "CH2CCH*": 2.8, "C2*": 1.2}, "change_in_solids": {"RhAl(s)": 0.16, "Rh2Al5(s)": -0.061}}, {"dose": "H2", "gases_given_off_less_taken_up": {"H2(g)": -5.0, "CH4(g)": 3.8, "HCN(g)": 3.8, "CH3CHCH2(g)": 2.8, "C2H4(g)": 1.2, "HN(CH3)2(g)": 0.62, "CH3NCH2(g)": 0.033}, "left_after_its_purge": {"Al*": 12, "AlH*": 0.059}, "change_in_solids": {"RhAl(s)": -0.88, "Rh2Al5(s)": 0.37, "Rh4Al13(s)": 0.027}}]}, "simulated_window_up_to_400_°C": {"rev-vdW-DF2": "250 to 325 °C", "r²SCAN+rVV10": "300 to 375 °C", "optB88-vdW": "275 to 350 °C", "RPBE": "none", "agreement": "The functionals disagree on whether there is one.", "rev-vdW-DF2, if every adsorbate crowds every other": "150 and 275 to 400 °C", "what the precursor's own deposition leaves of each window if its carbon can also become graphite with no barrier": {"rev-vdW-DF2": "250 to 300 °C", "r²SCAN+rVV10": "300 to 375 °C", "optB88-vdW": "275 °C"}, "caveat": "Within rev-vdW-DF2's window, a long dose of the precursor by itself favours solid C. It might go on decomposing on that solid, which the model can't show, so a real window may end far lower.", "solids_within_a_cycle": "At 300 °C rev-vdW-DF2 favours solid C after Rh(CH2CHCH2)3, by 1.25 eV an atom; and C after Al(N(CH3)2)3, by 1.58 eV an atom. The model keeps such atoms on top, for another dose to remove, so a real film may be less pure, or that solid.", "self-limited growth, without the window's other conditions": {"rev-vdW-DF2": "225 to 325 °C", "r²SCAN+rVV10": "275 to 400 °C", "optB88-vdW": "175 to 350 °C", "RPBE": "none"}}}